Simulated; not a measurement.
{"formula": "CaAcAgTe3", "space_group": "P2_1/m", "property": "point defect", "of": {"defect": "Ac on Ca's site"}, "method": {"name": "r²SCAN+rVV10 supercell at one k-point, searched from several starting structures in PBEsol, corrected for its size, and set against HSE06's band edges", "program": "VASP 6.6.1, with our DFT code for the band edges and the permittivity, and pydefect 0.10.1 for the correction", "known_error": "This sort of defect wasn't checked systematically, but donors' levels deeper than 0.1 eV were 0.4 eV from measured ones on average, and anion vacancies' 0.6 eV; formation energies were 0.5 eV off for Schottky and Frenkel pairs, nearly all in halides, and a like calculation of neutral oxygen vacancies was 0.8 eV off."}, "notes": ["Charges from +1 to −1 were calculated, in a supercell of 48 atoms whose images lie 11.8 Å apart. There, at one mean-value k-point, away from Γ, VASP relaxed ten defect structures with PBEsol, and then, with r²SCAN+rVV10, the best at each charge that the defect held. A relaxation stops, often at its first step in the second functional, once it is predicted to gain under 4 meV more in the first or 8 meV in the second, and that gain is counted. One that runs out of steps may have up to 50 meV left. The size correction (after Kumagai and Oba) uses a static permittivity of 12.0 to 15.8 by axis.", "Only the nearest neighbours are listed, so longer bonds may be left out.", "The remaining notes are on the crystal's structure and ground state.", "r²SCAN+rVV10 puts Cu's and Ag's filled d levels too high, so such a compound's gap is typically 0.6 to 1.1 eV too narrow, and can close.", "With spin–orbit coupling a gap in r²SCAN+rVV10 is usually too narrow, so it needn't be nearer the real one than the gap without."], "caution": "Some of these results are doubtful; see the notes after them.", "values": {"host_band_gap_eV": 1.48, "stable_charges": [1, 0], "transition_levels": [{"charges": "+1/0", "above_valence_band_eV": 1.45, "below_conduction_band_eV": 0.03, "kind": "shallow donor"}], "formation_energy_with_fermi_level_at_valence_band_top_eV": {"+1": -0.45, "0": 1.0}, "formation_energy_with_fermi_level_in_mid_gap_eV": 0.29, "growth_for_these_energies": {"favours_the_defect": "most", "chemical_potentials_from_elements_at_0_K_eV": {"Ac": -4.03, "Ca": -3.34}, "in_equilibrium_with": ["the phases into which the crystal would decompose, in its place", "solid AcTe₂ (structure by analogy)", "solid CaTe from the Materials Project", "solid Ac₂Te₃ (structure by analogy)"]}, "opposite_growth": {"chemical_potentials_from_elements_at_0_K_eV": {"Ac": -4.57, "Ca": -3.61}, "in_equilibrium_with": ["the phases into which the crystal would decompose, in its place", "elemental Ag", "solid AcTe₂ (structure by analogy)", "solid CaTe from the Materials Project", "solid Ag₂Te from the Materials Project"], "adds_to_formation_energy_eV": 0.27}}, "structure": {"cell": {"a": 9.079, "b": 4.47, "c": 9.881, "beta": 103.24}, "sites": [["Ag", "2e", 0.0786, 0.25, 0.0779], ["Ca", "2e", 0.6677, 0.25, 0.6609], ["Ac", "2e", 0.1873, 0.25, 0.7414], ["Te", "2e", 0.093, 0.25, 0.3696], ["Te", "2e", 0.5739, 0.25, 0.3353], ["Te", "2e", 0.7505, 0.25, 0.9899]], "relaxed_in": "r²SCAN+rVV10", "starting_structure": "a calculated one from the Alexandria database"}, "ground_state": {"method": "r²SCAN+rVV10", "program": "our DFT code", "energy_above_hull_meV_per_atom": 21, "magnetic_order": "none"}, "notes_on_the_results": {"notes": ["Aligned by the mean electrostatic potential, HSE06's valence-band top lies 0.26 eV below r²SCAN+rVV10's, and its conduction-band bottom 0.08 eV above r²SCAN+rVV10's, whose gap is 1.13 eV with the supercell's settings. These values leave out spin–orbit coupling, which narrows the ground state's gap by 0.21 eV. Unless it is said below, a deep level stays put while those edges move, so its depth changes by that edge's shift.", "The level (+1/0) is shallow: no deeper state of its electron was found by a search that began in PBEsol, and a hydrogen-like model with a calculated band mass of 0.4 free-electron masses binds it by roughly 0.028 eV.", "At a charge of +1, it has 6 Te at 3.20 to 3.27 Å and 2 Ag at 3.77 Å, where Ca had 6 Te at 3.13 to 3.18 Å and 2 Ag at 3.77 Å.", "These energies put the crystal 21 meV per atom above its competing phases of other formulas, which is within the functional's error, so it is taken as level with them, which narrows the chemical potentials' range or fixes them.", "At a charge of −1 the extra electrons spread widely from each of the search's usual starting structures that settled in PBEsol, whose conduction band lies too low. So four distorted starting structures were relaxed again at a k-point where that band lies 0.47 eV higher. None gave a settled structure with those electrons localised in the gap. A DX centre isn't ruled out.", "With the Fermi level less than 0.45 eV above the valence-band top its energy is below zero, so it would form until it had pushed the Fermi level back."]}, "run_times": {"this_property": ["Our DFT code, r²SCAN single point, 2 runs (12 atoms): 26 s (30 k-points) and 66 s (100 k-points) on 4 vCPUs (Intel Xeon).", "Our DFT code, r²SCAN single point with band energies (12 atoms, 30 k-points, bands at 68 k-points): 12 s on 16 vCPUs (AMD EPYC).", "Our DFT code, r²SCAN single point with band energies, 3 runs (12 atoms): from 30 s (30 k-points, bands at 20 k-points) to 34 s (48 k-points, bands at 4 k-points) on 4 vCPUs (Intel Xeon), summing to 98 s.", "Our DFT code, HSE06 single point with band energies (12 atoms, 30 k-points, bands at 3 k-points): 2.8 min on 32 vCPUs (Intel Xeon).", "Our DFT code, r²SCAN DFPT Γ-point phonons, permittivity and Born charges with their ground state (12 atoms, 72 k-points, 192-point k-mesh for the field's response in a reduced basis): 14 min on 16 vCPUs (AMD EPYC).", "pydefect, finite-size charge corrections, 9 runs: 2 to 3 s each on 4 vCPUs (Intel Xeon), summing to 23 s.", "Its runs, timed or not, include those on the perfect crystal, and any on an element, but not those behind its hull of competing phases."]}}